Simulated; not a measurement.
{"property": "migration barrier of a dopant or an impurity", "host": "Y2O3", "host_structure": "bixbyite", "guest": "Zn", "defect": "interstitial Zn", "charge": 2, "unpaired_electrons": 0, "choice_of_charge": "A rough first look in r²SCAN tried the charges +2 and 0. This one was taken as the lowest of those over part of the gap. It needn't be the stable one at a given Fermi level.", "definition": "The highest point of the lowest path that was found on which the guest can travel without end in at least one direction, counted from the defect's lowest form (a form is a relaxed local minimum), at a fixed charge and spin. As for diffusion in equilibrium, the path needn't pass through that form, though a guest that starts there has to get out of it first. The guest may take a host atom's site while that atom stays beside it (within 3.3 Å for the lowest form, unless the path has a lower one, and about 4.7 Å on the way, or 0.3 Å more in the larger cell). It leaves out the energy to form the defect, and any trapping at others.", "method": "Plane-wave PAW DFT in our DFT code, on the host's r²SCAN lattice, with the supercell fixed and all atoms free. Forms were relaxed from many starts and joined by climbing-image elastic bands, in r²SCAN at 420 eV, in 80 sites with one mean-value k-point. The search then went on from its low forms and hops in 320 sites with the Γ point. In all it took 67 relaxations and 17 bands in r²SCAN. r²SCAN's barrier is from single points on the deciding structures, at 520 eV with one mean-value k-point. HSE06's adds to each of those the change from r²SCAN to HSE06 in the 80-site cell, where both relaxed the forms and the bands. HSE06 had no search of its own. The barrier has no spin polarisation. Single points at 420 eV, with the searches' k-points, then tested the lowest form and the highest saddle against r²SCAN's triplet and, if that lay under 2.5 eV above, against a start with opposite spins. Warnings about magnetism can come from those. A charged cell has a uniform background, and no correction, which would nearly cancel in a barrier. There is no zero-point, thermal, spin–orbit or added dispersion term.", "known_errors": "Against measured barriers of interstitials, r²SCAN missed 13 in covalent semiconductors, mostly silicon, by 0.11 eV on average (at worst 0.75 too low); 5 of H, Li and He in TiO₂, SnO₂ and In₂O₃ by 0.42 eV on average (at worst 1.15 too low); and 10 loosely measured ones, most in nitrides, by 0.43 eV on average (at worst 1.15 too low). HSE06 did about as well. None was of a halogen or in HfO₂, ZrO₂ or Al₂O₃, and a measured barrier can include trapping or be along a harder direction. The search can miss a lower form or path. A second one, with other random starts and twice the effort, moved 3 of 97 barriers by over 0.1 eV. VASP, on the same structures, came within 0.02 eV of 18 r²SCAN barriers of closed-shell defects in hosts with a gap, on average, and 0.11 at worst.", "migration_barrier_eV": {"r2SCAN": 0.72, "HSE06": 0.81}, "r2SCAN_barrier_is_for_travel": "in all three dimensions", "directions": {"about": "These are r²SCAN's as relaxed, and those by extent count from form A. Directions and planes are in the conventional cell, and stand for their equivalents, which together may span more dimensions than one path does. All but the lowest had a lighter search, and so are upper bounds.", "r2SCAN_barriers_by_extent_of_travel_eV": {"in all three dimensions": 0.72}}, "path": {"about": "Structures and energies here are r²SCAN's as relaxed, before the final single points, and energies count from form A. A letter stands for all of a form's copies by symmetry, and a hop may be taken either way. Up to five of the lowest forms are listed, with those on the path. Other atoms than those named may lie well off their sites.", "forms": {"A": {"r2SCAN_energy_eV": 0.0, "is": "Zn between the sites. Nearest to the guest are 4 O at 1.91 to 2.04 Å."}, "B": {"r2SCAN_energy_eV": 0.37, "is": "Zn between the sites. Nearest to the guest are 6 O at 2.18 to 2.19 Å."}, "C": {"r2SCAN_energy_eV": 0.64, "is": "Zn between the sites. Nearest to the guest are 3 O at 2.06 to 2.09 Å and 3 O at 2.36 to 2.46 Å."}}, "hops": [{"hop": 1, "between": ["C", "A"], "largest_moves": "Zn by 2.1 Å", "r2SCAN_energies_along_it_eV": [0.64, 0.72, 0.63, 0.41, 0.15, 0.0], "is_the_highest": true}], "a_sequence_of_hops_that_repeats": [1, 1], "at_the_highest_saddle": "Nearest to the guest are 3 O at 1.91 to 1.96 Å."}, "r2SCAN_as_relaxed_by_sites_in_the_supercell_eV": {"80": 0.83, "320": 0.72, "80, for the larger cell's form and saddle": 0.82}, "structures": {"about": "The cells are the host's r²SCAN ones. The atoms are those within 4.5 Å of the guest, in Å from it, as r²SCAN relaxed them. The saddle needn't lie beside the lowest form.", "space_group": "Ia-3 (206)", "conventional_cell_ang": [[10.609, 0.0, 0.0], [0.0, 10.609, 0.0], [0.0, 0.0, 10.609]], "supercell_ang": [[-10.609, 10.609, 10.609], [10.609, -10.609, 10.609], [10.609, 10.609, -10.609]], "lowest_form": ["Zn 0.00 0.00 0.00", "O 1.03 -1.14 -1.13", "O -1.03 -1.14 1.13", "O -1.30 1.08 -1.16", "O 1.30 1.08 1.16", "Y 0.00 2.70 0.00", "O 1.41 1.75 -1.59", "O -1.41 1.75 1.59", "Y -2.82 0.26 0.39", "Y 2.82 0.26 -0.39", "Y 0.09 0.29 -2.85", "Y -0.09 0.29 2.85", "Y 0.00 -2.93 0.00", "O -3.83 -0.78 -1.26", "O 3.83 -0.78 1.27", "O -1.33 -1.23 -3.70", "O 1.34 -1.23 3.70", "O -1.38 -3.60 -1.62", "O 1.38 -3.60 1.62", "Y 2.33 -2.46 -2.67", "Y -2.33 -2.46 2.67", "O 1.55 -0.84 -4.04", "O -1.55 -0.84 4.05", "O 3.93 -1.25 -1.62", "O -3.93 -1.25 1.62", "O -1.08 4.15 -1.19", "O 1.08 4.15 1.19", "O 1.49 -4.04 -1.27", "O -1.49 -4.04 1.27"], "highest_saddle": ["Zn 0.00 0.00 0.00", "O 0.45 -0.24 1.84", "O -1.81 -0.33 -0.52", "O 0.46 1.89 -0.19", "O 0.46 -2.56 -0.38", "Y -1.18 -2.06 1.17", "Y -1.04 1.46 -2.00", "Y 2.31 1.06 0.98", "O 0.10 -0.26 -2.86", "O 2.87 -0.60 -0.45", "Y 1.75 -1.67 -2.10", "O -2.45 -0.64 2.31", "Y -3.23 0.99 0.91", "O -2.41 2.56 -0.54", "Y -0.94 0.63 3.57", "O -1.95 2.23 2.36", "Y -0.94 3.63 0.89", "O 0.16 -3.12 2.49", "O -2.38 -3.25 -0.17", "Y 1.77 -1.69 3.21", "O 0.53 2.63 -3.05", "O 3.38 2.27 -0.56", "O 3.38 -0.27 2.43", "Y -3.59 -1.70 -1.42", "Y 1.78 3.62 -1.44", "Y -0.92 -3.96 -1.77", "O 2.99 -0.18 -3.35"]}, "warnings_in_any_run_including_those_set_aside": {"cutoff_below_recommended": "The cutoff of 420 eV is below the recommended 500 eV.", "lost_moment": "An atom or the cell lost its initial magnetic moment."}, "run_times": ["a first look at one charge, with several r²SCAN relaxations side by side, in our DFT code (81 atoms): 235 s on 16 vCPUs (AMD EPYC).", "a stretch of the search, which is many r²SCAN relaxations and elastic bands, in our DFT code, 2 runs (81 to 321 atoms): 1,806 to 2,541 s each on 16 vCPUs (AMD EPYC).", "r²SCAN single point, in our DFT code, 2 runs (81 atoms): 24 to 26 s each on 16 vCPUs (AMD EPYC).", "r²SCAN single point, at the higher cutoff and on the finer mesh, in our DFT code, 2 runs (321 atoms): 167 to 194 s each on 16 vCPUs (AMD EPYC).", "relaxations in r²SCAN and then in HSE06, in our DFT code (81 atoms): 61 s on 16 vCPUs (AMD EPYC).", "elastic bands in r²SCAN and then in HSE06, with their ends' relaxations, in our DFT code (81 atoms): 326 s on 16 vCPUs (AMD EPYC).", "HSE06 single point, in our DFT code (81 atoms): 67 s on 16 vCPUs (AMD EPYC).", "r²SCAN single points that test a closed shell against spin-polarised states, in our DFT code, 3 runs (81 to 321 atoms): 53 to 459 s each on 16 vCPUs (AMD EPYC)."]}